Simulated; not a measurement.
{"formula": "CaO2", "space_group": "I4/mmm", "property": "surface energy and band edges", "of": {"face": "(0 0 1)", "termination": "O, with Ca at 0.75 Å beneath it as cut"}, "method": {"name": "r²SCAN on a slab, with HSE06 for the band edges that are marked so", "program": "dft", "known_error": "In our tests on ten faces, ionisation energies were on average 0.4 eV off in HSE06 and 0.8 in r²SCAN, and up to 1.1 and 1.7 too low (MgO), and seven faces' affinities 0.3 and 0.4 eV off on average, and up to 0.9 and 1.2; the surface energy is untested."}, "notes": ["The cut breaks 18.7 Ca–O (2.62 Å) bonds per nm², for the two new faces together.", "The slab is bare and stoichiometric. A learned potential (PET-OMat) chose its cut and starting positions, from which r²SCAN relaxed it, with its middle held. A reconstruction may have been missed.", "The remaining notes are on the crystal's structure and ground state.", "A real form can lie above another if it is made at high pressure or temperature. DFT can also misrank two forms, as r²SCAN puts rutile above anatase, and hcp Co above bcc.", "The gap in r²SCAN is typically 20 to 30% too narrow, by our tests."], "values": {"surface_energy_J_per_m2": 0.21, "ionisation_energy_eV": 5.65, "electron_affinity_eV": 2.02, "ionisation_energy_hse06_eV": 6.51, "electron_affinity_hse06_eV": 1.47, "gap_at_face_eV": 3.63, "tensile_surface_stress_averaged_over_directions_N_per_m": 1.0, "outer_atoms_move_out_from_slab_middle_A": {"O": 0.01}}, "structure": {"cell": {"a": 3.268, "c": 6.734}, "sites": [["Ca", "2a", 0, 0, 0], ["O", "4e", 0, 0, 0.389]], "relaxed_in": "r²SCAN", "starting_structure": "a calculated one from the Materials Project", "slab": {"atoms": 21, "thickness_A": 23.6, "surface_cell": {"a": 3.27, "b": 3.27, "gamma": 90.0}}}, "ground_state": {"method": "r²SCAN", "program": "dft", "energy_above_hull_meV_per_atom": 80, "magnetic_order": "none"}, "notes_on_the_results": {"notes": ["The remaining notes are on the crystal's structure and ground state.", "The crystal lies 80 meV per atom above another structure of this formula, one from OQMD in space group C2/c."]}, "run_times": {"this_property": ["The learned potential PET-OMat, screening and relaxations of candidate slabs (at most 128 atoms, 12 faces): 2.6 min on 16 vCPUs (AMD EPYC).", "r²SCAN relaxation in a fixed cell, 2 runs (25 k-points, cell with vacuum): 8 s (15 atoms, 4 steps) and 19 s (21 atoms, 2 steps) on 4 vCPUs (AMD EPYC).", "r²SCAN single point, 4 runs: from 1 s (3 atoms, 392 k-points) to 18 s (21 atoms, 49 k-points, cell with vacuum) on 4 vCPUs (AMD EPYC), summing to 30 s.", "r²SCAN single point with band energies (21 atoms, 49 k-points, bands at 28 k-points, cell with vacuum): 11 s on 16 vCPUs (AMD EPYC).", "r²SCAN single point with band energies, 2 runs (3 atoms, bands at 1 k-point): 1 s (128 k-points) and 1 s (243 k-points) on 4 vCPUs (AMD EPYC).", "HSE06 single point with band energies (3 atoms, 128 k-points, bands at 3 k-points): 7 s on 16 vCPUs (Intel Xeon).", "HSE06 single point (15 atoms, 16 k-points, cell with vacuum): 21 s on 16 vCPUs (Intel Xeon).", "Together these used 56 vCPU-minutes."]}}